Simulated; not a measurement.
{"formula": "BaAgTeF", "space_group": "P4/nmm", "property": "point defect", "of": {"defect": "F vacancy"}, "method": {"name": "DD-RSH-CAM supercell at one k-point, with the atoms held where r²SCAN+rVV10 left them after a search in PBEsol, and corrected for its size", "program": "VASP 6.6.1, with our DFT code for the band gap and the permittivities, and pydefect 0.10.1 for the correction", "known_error": "Seven anion vacancies' levels were 0.2 eV from measured ones on average."}, "notes": ["Charges from +1 to −1 were calculated, in a supercell of 48 atoms whose images lie 10.1 Å apart. There, at one mean-value k-point, away from Γ, VASP relaxed six defect structures with PBEsol, and then, with r²SCAN+rVV10, the best at each charge that the defect held. A relaxation stops, often at its first step in the second functional, once it is predicted to gain under 4 meV more in the first or 8 meV in the second, and that gain is counted. One that runs out of steps may have up to 50 meV left. The size correction (after Kumagai and Oba) uses a static permittivity of 12.3 to 13.2 by axis.", "The remaining notes are on the crystal's structure and ground state.", "r²SCAN+rVV10 puts Cu's and Ag's filled d levels too high, so such a compound's gap is typically 0.6 to 1.1 eV too narrow, and can close.", "With spin–orbit coupling a gap in r²SCAN+rVV10 is usually too narrow, so it needn't be nearer the real one than the gap without."], "values": {"host_band_gap_eV": 3.11, "stable_charges": [1, 0, -1], "transition_levels": [{"charges": "+1/0", "above_valence_band_eV": 1.88, "below_conduction_band_eV": 1.23}, {"charges": "0/-1", "above_valence_band_eV": 3.05, "below_conduction_band_eV": 0.06}]}, "structure": {"origin_choice": 2, "cell": {"a": 4.529, "c": 9.544}, "sites": [["Ag", "2a", 0.75, 0.25, 0], ["Ba", "2c", 0.25, 0.25, 0.3538], ["Te", "2c", 0.25, 0.25, 0.8129], ["F", "2b", 0.75, 0.25, 0.5]], "relaxed_in": "r²SCAN+rVV10", "starting_structure": "a calculated one from the Materials Project"}, "ground_state": {"method": "r²SCAN+rVV10", "program": "our DFT code", "energy_above_hull_meV_per_atom": 0, "magnetic_order": "none"}, "notes_on_the_results": {"notes": ["VASP then ran DD-RSH-CAM on three of the defect's structures and on the perfect cell, with the atoms held. Those are the states that were stable in r²SCAN or might become so, and the hybrid hasn't tested any other charge. The valence-band top is the perfect cell's highest level, moved by r²SCAN's step from its k-point to the true top, and the gap of 3.1 eV is DD-RSH-CAM's by our DFT code. These values leave out spin–orbit coupling, which narrows the ground state's gap by 0.20 eV. DD-RSH-CAM's share of exact exchange falls from 100% at short range to 18% at long range, which is the inverse of the crystal's electronic permittivity, and is half way between at 0.4 Å.", "As the Fermi level rises through the gap, the defect's charge goes from +1 to 0, then −1. (+1/0) lies 1.88 eV above the valence-band top and 1.23 eV below the conduction-band bottom. (0/−1) lies 3.05 eV above the valence-band top and 0.06 eV below the conduction-band bottom.", "Counting from the valence-band top, the study from r²SCAN+rVV10's energies, in HSE06's gap of 2.5 eV, has (+1/0) at 1.49 eV. That puts (+1/0) 1.03 eV below HSE06's conduction-band bottom.", "At a charge of +1, its 4 nearest Ba (at first 2.66 Å away) move about 0.15 Å outwards, and its 4 nearest F (at first 3.20 Å away) move about 0.05 Å inwards. At a charge of 0, with one unpaired electron and 74% of the atoms' spin on four Ba, its 4 nearest Ba (at first 2.66 Å away) move about 0.05 Å outwards, and its 4 nearest F (at first 3.20 Å away) move about 0.05 Å outwards. At a charge of −1, its 4 nearest Ba (at first 2.66 Å away) move by under 0.05 Å on average, and its 4 nearest F (at first 3.20 Å away) move about 0.1 Å outwards.", "The level (0/−1) lies so near the conduction-band bottom that the charge −1 may not be stable. In our tests on seven alkali halides, DD-RSH-CAM's gap was within 0.45 eV of the measured one in five, and 0.8 and 1.3 eV too wide in the two fluorides. So this gap may be too wide, and levels may lie nearer one edge or both than is given."]}, "run_times": {"this_property": ["Our DFT code, r²SCAN DFPT permittivity and Born charges with their ground state (8 atoms, 72 k-points, further k-points of its own for the field's response): 64 s on 4 vCPUs (AMD EPYC).", "Our DFT code, RPA@r²SCAN dielectric matrix at one q-point with its ground state (8 atoms, 4 k-points, 817 empty bands, 150 eV screening cutoff): 14 s on 16 vCPUs (AMD EPYC).", "Our DFT code, DD-RSH-CAM single point (8 atoms, 75 k-points): 40 s on 16 vCPUs (AMD EPYC).", "Our DFT code, DD-RSH-CAM's screened stand-in single point with band energies (8 atoms, 75 k-points, bands at 2 k-points): 56 s on 16 vCPUs (AMD EPYC).", "Our DFT code, r²SCAN single point, 2 runs (8 atoms): 11 s (75 k-points) and 11 s (192 k-points) on 4 vCPUs (AMD EPYC).", "Our DFT code, r²SCAN single point with band energies, 2 runs (8 atoms, 75 k-points): 9 s (bands at 3 k-points) and 17 s (bands at 58 k-points) on 4 vCPUs (AMD EPYC).", "Our DFT code, HSE06 single point with band energies (8 atoms, 75 k-points, bands at 2 k-points): 44 s on 16 vCPUs (AMD EPYC).", "Our DFT code, r²SCAN single point with band energies (8 atoms, 147 k-points, bands at 4 k-points): 9 s on 4 vCPUs (AMD EPYC).", "Our DFT code, r²SCAN DFPT Γ-point phonons, permittivity and Born charges with their ground state (8 atoms, 72 k-points, further k-points of its own for the field's response): 36 s on 16 vCPUs (AMD EPYC).", "pydefect, finite-size charge corrections, 7 runs: 2 to 3 s each on 4 vCPUs (AMD EPYC), summing to 15 s.", "Its runs, timed or not, include those on the perfect crystal, and the semilocal search for the defect's structures."]}}